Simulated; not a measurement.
{"formula": "Sr3SiO", "space_group": "Pnma", "property": "point defect", "of": {"defect": "Cl on O's site"}, "method": {"name": "HSE06 supercell at one k-point, with the atoms held where r²SCAN+rVV10 left them after a search in PBEsol, and corrected for its size", "program": "VASP 6.6.1, with our DFT code for the band gap and the permittivities, and pydefect 0.10.1 for the correction", "known_error": "Twenty donors' levels were 0.13 eV from measured ones on average, but the eight deeper than 0.1 eV were 0.3 off and the worst 1.2."}, "notes": ["Charges from +1 to −1 were calculated, in a supercell of 60 atoms whose images lie 10.0 Å apart. There, at one mean-value k-point, away from Γ, VASP relaxed eight defect structures with PBEsol, and then, with r²SCAN+rVV10, the best at each charge that the defect held. A relaxation stops, often at its first step in the second functional, once it is predicted to gain under 4 meV more in the first or 8 meV in the second, and that gain is counted. One that runs out of steps may have up to 50 meV left. The size correction (after Kumagai and Oba) uses a static permittivity of 24 to 28 by axis, from our DFT code's perturbation theory with r²SCAN. That functional gives this crystal a direct gap of only 0.50 eV, so the permittivity is a rough one, from a coarse k-mesh that avoids the points of high symmetry.", "Only the nearest neighbours are listed, so longer bonds may be left out.", "A shallow level's depth isn't the hybrid's own, since the model takes its mass and permittivity from the study in r²SCAN."], "caution": "Some of these results are doubtful; see the notes after them.", "values": {"host_band_gap_eV": 0.7, "stable_charges": [1, 0], "transition_levels": [{"charges": "+1/0", "above_valence_band_eV": 0.7, "below_conduction_band_eV": 0.0, "kind": "shallow donor"}]}, "structure": {"cell": {"a": 7.099, "b": 10.046, "c": 7.103}, "sites": [["Sr", "4c", 0.0069, 0.25, 0.0559], ["Sr", "8d", 0.2237, 0.0289, 0.7234], ["Si", "4c", 0.4811, 0.25, -0.0042], ["O", "4a", 0, 0, 0]], "relaxed_in": "r²SCAN+rVV10", "starting_structure": "a measured one from the Crystallography Open Database"}, "ground_state": {"method": "r²SCAN+rVV10", "program": "our DFT code", "energy_above_hull_meV_per_atom": 0, "magnetic_order": "none"}, "notes_on_the_results": {"notes": ["VASP then ran HSE06 on two of the defect's structures and on the perfect cell, with the atoms held. Those are the states that were stable in r²SCAN or might become so, and the hybrid hasn't tested any other charge. The valence-band top is the perfect cell's highest level, moved by r²SCAN's step from its k-point to the true top, and the gap of 0.7 eV is HSE06's by our DFT code.", "As the Fermi level rises through the gap, the defect's charge goes from +1 to 0. (+1/0) is shallow: no deeper state of its electron was found, and a hydrogen-like model with a calculated band mass of 0.23 free-electron masses binds it by under 0.01 eV. No negative state was found to be stable in the gap.", "Counting from the valence-band top, the study from r²SCAN+rVV10's energies, in the same gap, has (+1/0) shallow, under 0.01 eV from the conduction-band bottom by a hydrogen-like model.", "At a charge of +1, it has 6 Sr at 2.79 Å, where O had 6 Sr at 2.54 Å.", "In HSE06 some of the charge is in a band at a charge of 0, so that state is left out.", "At a charge of −1 the extra electrons spread widely from each of the search's usual starting structures that settled in PBEsol, whose conduction band lies too low. So four distorted starting structures were relaxed again at a k-point where that band lies 0.38 eV higher. None gave a settled structure with those electrons localised in the gap. A DX centre isn't ruled out.", "These further numbers aren't settled. A state at a charge of 0 isn't counted, since some of the charge is in a band. If it is counted, then by HSE06's own states, at +1 and 0, (+1/0) lies 0.25 eV inside the conduction band. The energy of so spread an electron depends on the cell. At its one k-point, the perfect crystal's lowest empty level lies 0.40 eV above the conduction-band bottom, and the electron gains up to 0.09 eV by exchange with itself.", "The remaining notes are on the crystal's structure and ground state.", "In r²SCAN+rVV10, a gap as narrow as this crystal's is often half the real one, or less."]}, "run_times": {"this_property": ["Our DFT code, r²SCAN single point, 2 runs (20 atoms): 13 s (24 k-points) and 24 s (72 k-points) on 4 vCPUs (AMD EPYC).", "Our DFT code, r²SCAN single point with band energies (20 atoms, 54 k-points, bands at 74 k-points): 15 s on 16 vCPUs (AMD EPYC).", "Our DFT code, r²SCAN single point with band energies, 2 runs (20 atoms): 17 s (54 k-points, bands at 5 k-points) and 17 s (32 k-points, bands at 4 k-points) on 4 vCPUs (AMD EPYC).", "Our DFT code, HSE06 single point (20 atoms, 32 k-points): 62 s on 32 vCPUs (AMD EPYC).", "Our DFT code, r²SCAN DFPT permittivity and Born charges with their ground state (20 atoms, 3×3×3 k-mesh): 3.2 min on 16 vCPUs (AMD EPYC).", "Our DFT code, r²SCAN DFPT Γ-point phonons with their ground state (20 atoms, 3×3×3 k-mesh): 28 min on 16 vCPUs (AMD EPYC).", "pydefect, finite-size charge corrections, 8 runs: 2 to 3 s each on 4 vCPUs (AMD EPYC), summing to 23 s.", "Its runs, timed or not, include those on the perfect crystal, and the semilocal search for the defect's structures."]}}